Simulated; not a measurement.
{"formula": "Sr2AgAu3Ga4", "space_group": "P-4m2", "property": "electric field gradients and quadrupole couplings", "method": {"name": "r²SCAN", "program": "dft", "known_error": "In our tests on 74 crystals, 83 quadrupole couplings of various elements lay typically 10% from the measured ones, and within 25% four times in five, though small ones can be far off."}, "notes": ["Spin–orbit coupling is left out, which can move the gradients at and beside Au. In our tests it moved some heavy elements' by next to nothing, and Bi's in Bi₂Se₃ by over half."], "caution": "Some of these results are doubtful; see the notes after them.", "structure": {"cell": {"a": 4.487, "c": 10.633}, "sites": [["Sr", "2g", 0, 0.5, 0.2522], ["Ag", "1a", 0, 0, 0], ["Au", "1b", 0.5, 0.5, 0], ["Au", "2g", 0, 0.5, 0.6291], ["Ga", "1c", 0.5, 0.5, 0.5], ["Ga", "1d", 0, 0, 0.5], ["Ga", "2g", 0, 0.5, 0.8721]], "relaxed_in": "r²SCAN", "starting_structure": "a calculated one from the Alexandria database"}, "values": {"sites": null}, "ground_state": {"method": "r²SCAN", "program": "dft", "energy_above_hull_meV_per_atom": 3, "magnetic_order": "none"}, "notes_on_the_results": {"notes": ["The gradients are for atoms at rest. Vzz is the tensor's principal value of largest size, in 10²¹ V/m², and η its asymmetry. C_Q is the size of eQVzz/h, for ¹⁹⁷Au, which has spin 3/2 and Q = +547 mb (Stone, IAEA, INDC(NDS)-0833, 2021). A site's number counts its element's sites in the structure's order. None is given as a value, since a gradient at Au didn't settle.", "At Au1, Vzz = +6.53 along c and η = 0, so ¹⁹⁷Au has C_Q = 86.3 MHz and its NQR line at 43.2 MHz.", "The gradient at Au2 didn't settle, since its Vzz of about +0.47 changes by 0.33 on a coarser mesh of k-points.", "By Löwdin's projections, Au1's d orbitals hold 9.60 electrons, and dxy + dx²−y² − (dxz + dyz)/2 − dz² is 0.00, with z along the axis of Vzz. These counts move charge from anions to cations, so they compare only between sites with like neighbours, and to about 0.03 electron. A positive imbalance makes Vzz more positive, but uneven p orbitals, which aren't counted, often outweigh it.", "Vzz at other sites: Sr +1.83, Ag +3.41, Ga1 −3.26, Ga2 −3.29, Ga3 +1.03.", "At another element's site that isn't called unsure, a coarser mesh of k-points may change the gradient by up to a quarter, or by 0.04 × 10²¹ V/m² where it is small."]}, "run_times": {"this_property": ["r²SCAN single point with electric field gradients (10 atoms, 1,960 k-points, 800 eV cutoff): 1.7 min on 16 vCPUs (AMD EPYC).", "r²SCAN single point with electric field gradients (10 atoms, 864 k-points, 800 eV cutoff): 3.1 min on 4 vCPUs (AMD EPYC).", "r²SCAN single point (10 atoms, 432 k-points): 36 s on 4 vCPUs (AMD EPYC).", "Together these used 42 vCPU-minutes."]}}